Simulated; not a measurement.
{"step": "Hf(CH3O)(MeCp)2(CH3)(NH3)* → Hf(CH3O)(MeCp)2(NH3)* + CH3*", "abbreviations": {"MeCp": "methylcyclopentadienyl, C6H7"}, "face": "HfN(100)", "about": "Part of a network of reactions for the thermal atomic layer deposition of HfN on itself. The slab was cut from the crystal at rev-vdW-DF2's lattice (a = 4.529 Å), and is 6.9 Å thick, with its lowest 50% of atoms held and Hf and N outermost. In rev-vdW-DF2 it had the lowest surface energy of 6 endings with the film's own formula, of 6 low-index faces that aren't polar, each in its smallest cell. In rev-vdW-DF2's tests of this slab with Cl, CO and an adatom, a finer k-mesh than the energies' moved an energy of adsorption by up to 0.02 eV (1.1%), a wider cell (where the site was the same) by 0.01 eV (0.6%), and more held layers by 0.07 eV (3.0%), where the percentages are of those energies' mean size. Its low work function can bring the program's warning of density in the vacuum, but 7.5 Å more vacuum moved the energies of NH₃, NH₂ and Br by at most 0.001 eV (0.1% of their binding). Vibrations are taken on a rigid slab, so by the reduced mass the stretch of a bond to one of its N, other than H's, can be a quarter or more too low.", "method": "Plane-wave PAW DFT in our DFT code. rev-vdW-DF2 made the structures and vibrations, from starts that learned potentials proposed, and r²SCAN+rVV10, optB88-vdW and RPBE are single points on those structures. optB88-vdW is close kin to rev-vdW-DF2, so their agreement shows little, and RPBE has no dispersion, so it binds large fragments too weakly. A star marks what is adsorbed. Each fragment is alone in its cell on a clean face, where a film that grows is crowded and rough. Energies are electronic, with no zero-point energy unless they say so. The slab is Hf60N60, with its lowest 60 atoms held, in a cell of 1.54 nm² by 27.5 Å, with a dipole correction. Its k-mesh is 2×2 shifted for structures and 3×3 shifted for energies, which are extrapolated from a Gaussian smearing of 0.2 eV. Each energy had a search for lower electronic states. rev-vdW-DF2's also tested for a magnet, and the other methods have spin only where it found one. Wavenumbers are with the slab held still, so by the reduced mass the stretch of a bond to one of its atoms is too low, by up to about half where that atom is much the lighter. Reactants and products are each at their lowest found, and apart, from runs that aren't among those timed here. Atoms count as bonded within 1.22 times the sum of their covalent radii plus 0.1 Å, and hollows of different stacking aren't told apart.", "search": "The learned potential PET-MAD began 18 scans and 40 guesses with the bonds half made, and refined the lowest, which it also tried at 24 other places. Another learned potential climbed from 32 copies of the lowest tops. A second search began from a low pose of Hf(CH3O)(MeCp)2(CH3)(NH3)* that DFT had relaxed, and DFT also tried pulling that apart. DFT tried 5 of the lowest paths, and a lower one may exist. Moves between sites and conformers are taken to be faster than the step. One calculator jumped between all these structures, which is the likely cause of any warning on its trajectory's energy.", "known_errors": ["Against 15 barriers of small molecules on Ru, Rh, Ir and NiAl, derived from measurements (three are those of functionals that match molecular beams, one of them RPBE), the mean absolute error was 0.41 eV (46% of the mean size) in rev-vdW-DF2, 0.50 (55%) in r²SCAN+rVV10, 0.35 (39%) in optB88-vdW and 0.16 (18%) in RPBE. On average rev-vdW-DF2 put the 7 from the gas 0.56 eV (77%) too low, the 5 splittings on the surface 0.29 eV (31%) too low and the 3 recombinations 0.28 eV (22%) too high. In rev-vdW-DF2, 29 differences between them of over 0.2 eV (0.87 on average) were 58% off, and 86% had the right sign. So rev-vdW-DF2 missed our pass mark (0.2 eV and 25%, with differences under 50% off and 85% right in sign). RPBE met it. Trends between faces are barely tested. No measured case had a halogen, a precursor or a large ligand, or was on Mo or a silicide.", "In all 26 whole reactions that were checked against tabulated enthalpies (of metal halides, carbonyls and RuO₄), all four methods put the way from the gaseous precursor to the film too far uphill, by a mean 1.6 to 1.9 eV a molecule (47% to 57% of the mean size). Their spread doesn't show this error, and how it's shared among the steps is unknown.", "A random 162 steps were searched again on PET-MAD alone, about three times as hard and from another seed. In rev-vdW-DF2 its top was over 0.1 eV lower (about 14% of a typical barrier) in 24, and that much higher in 11. Only 10 of the lower ones were converged saddles that lead to the products, and those were at most 0.5 eV lower.", "As a test of the program alone, VASP made r²SCAN+rVV10 single points on the same structures for 1099 steps of smaller fragments without spin. Its barriers differed from our DFT code's by a mean 0.004 eV (0.6% of their mean size), and by at most 0.03."], "outcome": "The top is a saddle that was converged on DFT's forces, with a negative curvature along its mode. DFT relaxations from its two sides gave the structures before and after it. Those could stop at 0.05 eV/Å, so either may be a shelf and no true minimum.", "top_above_the_reactants_eV": {"rev-vdW-DF2": 1.34, "r²SCAN+rVV10": 1.36, "optB88-vdW": 1.34, "RPBE": 1.36, "range": "0.02 eV, 1% of their mean size (0.02 eV without RPBE)"}, "reaction_energy_eV": {"r²SCAN+rVV10": 0.43, "optB88-vdW": 0.35, "RPBE": -0.33, "signs": "differ, but only by RPBE's"}, "rates": {"about": "By transition-state theory, at kT/h over the highest in free energy of the top and the two sides, with no tunnelling, diffusion or count of equivalent paths. Where two fragments meet, a constant is per site, and is to be multiplied by both coverages. The adsorbate's atoms vibrate harmonically on a rigid slab, with imaginary modes and those under 50 cm⁻¹ raised to that, which understates the entropy of what is loosely bound.", "°C": [200, 300, 400], "forward": {"rev-vdW-DF2_zero_point_change_to_the_top_eV": -0.1, "rev-vdW-DF2_prefactor_over_the_top_at_300_°C_per_s": "3.6e+12", "log10_rate_constant_per_s": {"rev-vdW-DF2": [-0.7, 1.7, 3.3], "r²SCAN+rVV10": [-0.9, 1.5, 3.2], "optB88-vdW": [-0.7, 1.7, 3.3], "RPBE": [-0.9, 1.5, 3.2], "range": [0.2, 0.2, 0.1], "range_without_RPBE": [0.2, 0.2, 0.1]}}, "backward": {"rev-vdW-DF2_zero_point_change_to_the_top_eV": -0.19, "rev-vdW-DF2_prefactor_over_the_top_at_300_°C_per_s": "4.5e+11", "log10_rate_constant_per_s": {"rev-vdW-DF2": [2.5, 4.1, 5.3], "r²SCAN+rVV10": [3.8, 5.2, 6.2], "optB88-vdW": [3.1, 4.6, 5.7], "RPBE": [-4.4, -1.5, 0.5], "range": [8.2, 6.7, 5.7], "range_without_RPBE": [1.3, 1.1, 0.9]}}}, "in_rev-vdW-DF2": {"apart": {"Hf(CH3O)(MeCp)2(CH3)(NH3)*": "Hf to 4 Hf and 1 N; C to 1 Hf (×5); H to 1 Hf; O to 1 Hf", "Hf(CH3O)(MeCp)2(NH3)*": "Hf to 4 Hf and 1 N; C to 1 Hf (×2); O to 1 Hf; N to 1 Hf", "CH3*": "C to 1 Hf"}, "along_the_path": {"before": {"eV_against_the_top_on_the_structures_mesh": -1.35, "parting_Hf1–C2_Å": 2.36, "bonded": "Hf to 4 Hf and 1 N; C to 1 Hf (×5); H to 1 Hf; O to 1 Hf"}, "top": {"eV_against_the_top_on_the_structures_mesh": 0.0, "parting_Hf1–C2_Å": 4.22, "bonded": "Hf to 4 Hf and 1 N; C to 1 Hf (×6); H to 1 Hf; O to 1 Hf"}, "after": {"eV_against_the_top_on_the_structures_mesh": -1.04, "parting_Hf1–C2_Å": 5.17, "bonded": "Hf to 4 Hf and 1 N; C to 1 Hf (×4); C to 2 Hf; O to 1 Hf"}}, "at_the_top": {"bonds_to_the_slab_Å": {"Hf1–N(s)": [2.15], "Hf1–Hf(s)": [3.0, 3.04, 3.27, 3.42], "C2–Hf(s)": [2.85], "H4–Hf(s)": [2.28], "C10–Hf(s)": [2.82], "C15–Hf(s)": [2.66], "C17–Hf(s)": [2.38], "C26–Hf(s)": [2.38], "C28–Hf(s)": [2.64], "O36–Hf(s)": [2.2]}, "own_bonds_Å": {"C6–C10": 1.5, "C10–C11": 1.43, "C11–C13": 1.4, "C13–C15": 1.44, "Hf1–C17": 2.43, "C10–C17": 1.5, "C15–C17": 1.51, "Hf1–H18": 2.13, "C17–H18": 1.2, "C19–C23": 1.5, "C23–C24": 1.41, "Hf1–C26": 2.54, "C24–C26": 1.48, "Hf1–H27": 2.1, "C26–H27": 1.17, "C26–C28": 1.49, "C23–C30": 1.41, "C28–C30": 1.42, "Hf1–O36": 2.11, "C32–O36": 1.42, "Hf1–N37": 2.35}, "bader_charge_e": -1.94, "bader_charges_e": {"Hf1": 1.81, "C2": -0.49, "C6": 0.02, "C10": -0.17, "C11": -0.14, "C13": -0.14, "C15": -0.25, "C17": -0.49, "C19": 0.03, "C23": -0.06, "C24": -0.17, "C26": -0.44, "C28": -0.23, "C30": -0.12, "C32": 0.5, "O36": -1.23, "N37": -1.16}, "work_function_eV": {"clean": 2.87, "with_it": 2.69}, "d_band_centre_of_the_bonded_atoms_when_clean_eV": 1.44, "largest_move_of_a_slab_atom_Å": 0.25, "wavenumbers_cm-1": "246i 69 72 75 84 88 106 109 114 123 133 144 147 152 158 166 175 179 185 193 198 204 211 216 236 243 277 285 301 317 334 350 355 357 376 387 545 561 566 583 583 597 601 613 629 635 645 677 702 723 753 768 797 813 841 885 903 928 939 944 988 993 1004 1011 1020 1034 1040 1063 1109 1125 1130 1151 1183 1186 1189 1204 1231 1268 1300 1341 1344 1352 1359 1361 1366 1395 1400 1403 1414 1417 1437 1440 1443 1446 1469 1564 1608 1884 2151 2406 2836 2876 2907 2914 2917 2937 2951 2959 2978 3020 3032 3066 3072 3078 3088 3100 3104 3127 3360 3436", "structure_Å": "Hf1 0.00 0.00 2.14; C2 3.05 2.91 2.49; H3 3.63 2.78 3.41; H4 3.31 2.13 1.75; H5 2.94 3.94 2.17; C6 -3.64 -0.95 2.98; H7 -3.19 -0.63 3.95; H8 -3.64 -0.05 2.33; H9 -4.68 -1.24 3.17; C10 -2.85 -2.09 2.41; C11 -3.24 -3.46 2.57; H12 -4.25 -3.78 2.84; C13 -2.10 -4.28 2.51; H14 -2.08 -5.36 2.73; C15 -0.95 -3.47 2.25; H16 0.04 -3.78 2.58; C17 -1.35 -2.01 2.34; H18 -0.93 -1.50 3.34; C19 5.87 -1.36 3.29; H20 6.55 -2.19 3.05; H21 5.90 -1.22 4.39; H22 6.29 -0.45 2.84; C23 4.47 -1.64 2.82; C24 3.46 -0.68 2.63; H25 3.58 0.38 2.81; C26 2.15 -1.33 2.39; H27 1.36 -1.16 3.23; C28 2.52 -2.78 2.32; H29 1.80 -3.58 2.48; C30 3.90 -2.92 2.64; H31 4.41 -3.87 2.80; C32 -2.13 2.27 3.12; H33 -3.19 2.48 2.90; H34 -1.57 3.22 3.11; H35 -2.07 1.82 4.13; O36 -1.60 1.38 2.15; N37 0.92 1.31 3.87; H38 1.58 1.99 3.36; H39 0.26 1.87 4.41; H40 1.49 0.79 4.54; Hf(s) -1.93 1.52 -0.02; Hf(s) 1.27 2.32 -0.04; Hf(s) -1.17 -1.71 -0.02; Hf(s) 2.03 -0.86 0.05; N(s) 0.01 0.29 0.01; Hf(s) 4.33 3.08 -0.05; Hf(s) -4.21 -2.40 -0.04; Hf(s) -0.39 -4.69 -0.04; Hf(s) 2.78 -3.90 -0.05"}}, "notes": ["Whatever has over nine atoms other than H is in a wider cell than the rest. Each energy is taken against its own cell's clean slab."], "run_times": ["a search for a fragment's poses with the learned potential PET-MAD (160 atoms): 2,504 s on 16 vCPUs (Intel Xeon).", "a search for a step's saddles with the learned potential PET-MAD, 2 runs (160 atoms): 3,896 to 4,760 s each on 16 vCPUs (AMD EPYC, Intel Xeon).", "rev-vdW-DF2 search for a saddle and its ends in our DFT code, with the learned potential PET-MAD choosing the steps, 4 runs (160 atoms): 6,553 to 13,501 s each on 16 vCPUs (AMD EPYC, Intel Xeon).", "rev-vdW-DF2 relaxation of a slab in our DFT code (120 atoms): 125 s on 16 vCPUs (AMD EPYC).", "a run of our DFT code that needed more memory, 2 runs (120 to 160 atoms): 345 to 380 s each on 16 vCPUs (AMD EPYC).", "rev-vdW-DF2 single point on a slab in our DFT code, with a search for lower electronic states, 2 runs (120 to 160 atoms): 849 to 1,102 s each on 32 vCPUs (Intel Xeon).", "r²SCAN+rVV10 single point on a slab in our DFT code, with a search for lower electronic states, 2 runs (120 to 160 atoms): 994 to 1,324 s each on 16 vCPUs (Intel Xeon).", "optB88-vdW single point on a slab in our DFT code, with a search for lower electronic states, 2 runs (120 to 160 atoms): 323 to 534 s each on 16 vCPUs (Intel Xeon).", "RPBE single point on a slab in our DFT code, with a search for lower electronic states, 2 runs (120 to 160 atoms): 226 to 243 s each on 16 vCPUs (AMD EPYC, Intel Xeon).", "rev-vdW-DF2 single point on a slab in our DFT code, with a search for lower electronic states (120 atoms): 122 s on 16 vCPUs (AMD EPYC).", "searches for saddles and their ends with a learned potential, and not DFT (160 atoms): 37 s on one shared H100.", "rev-vdW-DF2 force constants of an adsorbate by finite differences in our DFT code, 7 runs (160 atoms): 1,552 to 5,138 s each on 16 vCPUs (AMD EPYC, Intel Xeon)."]}